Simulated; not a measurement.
{"formula": "KCuThS3", "space_group": "Cmcm", "property": "relaxed structure and formation energy", "method": {"name": "r²SCAN", "program": "our DFT code", "known_error": "On compounds other than oxides and halides in our tests, it missed measured formation enthalpies by 0.06 eV per atom and volumes by 1.6% on average. Its competing phases and elements may have used any of our builds. Put on one zero, their energies agreed within 0.13 meV per atom in nine of ten, but about one magnetic run in fifty ended in another state."}, "notes": ["The values with spin–orbit coupling rest on a further run, with no atom moved. All the others leave it out. In our tests on ThN and ThTe, the coupling raised the formation energy by 0.01 eV per atom in our DFT code, but by 0.06 and 0.03 in VASP.", "The hull is built from a list of measured and predicted phases of these elements, in the same method. Most of those were relaxed by a learned potential and then loosely by DFT, which in a few left the potential's cell as it was.", "In our tests the cohesive energies of 22 transition metals missed by 0.4 eV per atom on average, and a compound carries its elements' errors in proportion.", "In our tests the cohesive energies of Th to Cm missed by up to 1 eV per atom.", "A label such as S1 counts that element's sites, in the structure's order.", "The formation energy is relative to bcc K, fcc Cu, fcc Th and orthorhombic S₈.", "Our list of phases has no other structure of this formula, so none was compared.", "Thorium has no stable isotope, so this crystal is radioactive.", "r²SCAN puts Cu's and Ag's filled d levels too high, so such a compound's gap is typically 0.6 to 1.1 eV too narrow, and can close."], "caution": "Some of these results are doubtful; see the notes after them.", "structure": {"cell": {"a": 4.085, "b": 13.931, "c": 10.594}, "sites": [["K", "4c", 0, 0.256, 0.25], ["Cu", "4c", 0, 0.5314, 0.25], ["Th", "4a", 0, 0, 0], ["S", "4c", 0, 0.936, 0.25], ["S", "8f", 0, 0.3747, 0.5701]], "relaxed_in": "r²SCAN", "before_relaxation": {"source": "a measured one from the Crystallography Open Database", "space_group": "Cmcm", "cell": {"a": 4.076, "b": 13.864, "c": 10.541}, "sites": [["K", "4c", 0, 0.2568, 0.25], ["Cu", "4c", 0, 0.5334, 0.25], ["Th", "4a", 0, 0, 0], ["S", "4c", 0, 0.9345, 0.25], ["S", "8f", 0, 0.3728, 0.5661]]}}, "values": {"formation_energy_eV_per_atom": -1.693, "energy_above_hull_meV_per_atom": 0, "cohesive_energy_eV_per_atom": 4.95, "band_gap_eV": 2.26, "gap_is_direct": false, "least_direct_gap_eV": 2.28, "density_g_per_cm3": 4.75, "volume_Å3_per_atom": 25.12, "magnetic_order": "none", "formation_energy_with_spin_orbit_eV_per_atom": -1.691, "band_gap_with_spin_orbit_eV": 2.24, "least_direct_gap_with_spin_orbit_eV": 2.27, "dimensions_of_bonding": 3, "is_polar": false, "nearest_neighbours_Å": {"Cu–S": 2.31, "Th–S": 2.79, "K–S": 3.23}, "neighbours": {"K": "8 S (2 at 3.23, 4 at 3.33 and 2 at 3.77 Å) and 3 Cu (2 at 3.74 and 1 at 3.84 Å) [1 more S at 4.46 Å]", "Cu": "4 S (2 at 2.31 and 2 at 2.44 Å) and 4 Th at 3.37 Å [CuS₄ tetrahedron]", "Th": "6 S at 2.79 Å and 4 Cu at 3.37 Å [ThS₆ octahedron, angles 86 to 94°]", "S1": "2 Cu at 2.44 Å (114° apart), 2 Th at 2.79 Å and 2 K at 3.23 Å", "S2": "1 Cu at 2.31 Å, 2 Th at 2.79 Å and 3 K (2 at 3.33 and 1 at 3.77 Å)"}, "lowest_mixture_of_other_formulas": [{"formula": "K3Cu3Th2S7", "space_group": "Cmcm", "share_of_atoms": 0.833, "formation_energy_eV_per_atom": -1.535, "structure_is_from": "the Materials Project"}, {"formula": "ThS2", "space_group": "Fm-3m", "share_of_atoms": 0.167, "formation_energy_eV_per_atom": -2.315, "structure_is_from": "Alexandria"}], "energy_above_that_mixture_meV_per_atom": -28}, "measured": ["Measured at an unlisted temperature: a = 4.076 Å, b = 13.864 Å and c = 10.541 Å (Inorganic Chemistry, 2005; COD 4309515). The relaxed volume is 1.2% larger. In the measured cell, the relaxed fractional coordinates put every atom within 0.05 Å of its measured place.", "The measured optical gap is 2.95 eV, at an unstated temperature, by optical spectroscopy, taken here to be of the form with space group Cmcm (Selby et al., Inorganic Chemistry, 2005)."], "notes_on_the_results": {"notes": ["A learned potential took the relaxation's first steps, and DFT finished it. Its relaxation looked for no distortion of lower symmetry, except any that an order of spins or orbitals brings. A separate calculation of its harmonic phonons, in the same method, gave an imaginary mode. That may mean that the crystal would distort at 0 K. These values are for the structure as given.", "Through its 4 S, Cu shares edges with 4 Th, and corners with 2 Cu (Cu–S–Cu 114°). Through its 6 S, Th shares edges with 4 Cu and 2 Th, and corners with 2 Th (Th–S–Th 143°). That count leaves out K.", "The ThS₂ in the mixture lies 13 meV per atom below a measured form, which is in space group Pnma (COD 7222862).", "The relaxed crystal is itself among the listed phases, one from the Materials Project, and the Materials Project or the COD lists a sample in its space group.", "No moments survive from a start with parallel spins.", "The band gap is indirect, from Γ to the zone-boundary point k = (0, 1, 0). The least direct gap lies at the zone-boundary point k = (0, 1, 0). Here k is in the reciprocal axes of the conventional cell."]}, "run_times": {"relaxation_and_ground_state": ["The learned potential PET-MAD, first guess at the structure, which DFT may not use (12 atoms): 14 s on 4 vCPUs (AMD EPYC).", "Our DFT code, r²SCAN single point, 3 runs (12 atoms): from 7 s (24 k-points) to 17 s (144 k-points) on 4 vCPUs (AMD EPYC), summing to 41 s.", "Our DFT code, r²SCAN relaxation (12 atoms, 48 k-points, 5 steps): 17 s on 4 vCPUs (AMD EPYC).", "Our DFT code, r²SCAN single point with band energies, 2 runs (12 atoms, 48 k-points): 12 s (bands at 8 k-points) and 20 s (bands at 52 k-points) on 4 vCPUs (AMD EPYC).", "Our DFT code, r²SCAN+SOC single point with band energies (12 atoms, 24 k-points, bands at 8 k-points): 13 s on 16 vCPUs (AMD EPYC).", "Together these used 10 vCPU-minutes."]}}